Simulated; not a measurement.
{"formula": "Cu3POSe3", "space_group": "Cm", "property": "point defect", "of": {"defect": "Cu vacancy", "site": ["Cu", "4b", 0.1694, 0.282, 0.5932]}, "method": {"name": "r²SCAN supercell at one k-point, searched from several starting structures in PBEsol, corrected for its size, and set against HSE06's band edges", "program": "VASP 6.6.1, with our DFT code for the band edges and the permittivity, and pydefect 0.10.1 for the correction"}, "notes": ["The remaining notes are on the crystal's structure and ground state.", "r²SCAN binds monovalent Cu in oxides too weakly against divalent Cu and the metal, by about 0.1 eV for each Cu atom in our test against measurement. So it makes Cu₂O unstable against CuO and Cu, though the real one is stable.", "r²SCAN puts Cu's and Ag's filled d levels too high, so such a compound's gap is typically 0.6 to 1.1 eV too narrow, and can close."], "caution": "Some of these results are doubtful; see the notes after them.", "values": {"host_band_gap_eV": 1.27, "stable_charges": [0, -1], "transition_levels": [{"charges": "0/-1", "above_valence_band_eV": 0.06, "below_conduction_band_eV": 1.21, "kind": "shallow acceptor"}], "formation_energy_with_fermi_level_at_valence_band_top_eV": {"0": 0.03, "-1": 0.09}, "formation_energy_with_fermi_level_in_mid_gap_eV": -0.55, "growth_for_these_energies": {"favours_the_defect": "most", "chemical_potentials_from_elements_at_0_K_eV": {"Cu": -0.15}, "in_equilibrium_with": ["the phases into which the crystal would decompose, in its place", "solid CuP₂ from the Materials Project", "solid CuSe from our own calculations", "solid Cu₃PSe₄ from the Materials Project"]}}, "structure": {"cell": {"a": 8.215, "b": 7.454, "c": 6.353, "beta": 129.07}, "sites": [["Cu", "2a", 0, 0, 0], ["Cu", "4b", 0.1694, 0.282, 0.5932], ["P", "2a", 0.6441, 0, 0.1264], ["O", "2a", 0.5835, 0, 0.31], ["Se", "2a", 0.9981, 0, 0.364], ["Se", "4b", 0.0346, 0.264, 0.8372]], "relaxed_in": "r²SCAN", "starting_structure": "a calculated one from the Open Quantum Materials Database"}, "ground_state": {"method": "r²SCAN", "program": "our DFT code", "energy_above_hull_meV_per_atom": 122, "magnetic_order": "none"}, "notes_on_the_results": {"notes": ["Charges from +1 to −1 were calculated, in a supercell of 48 atoms whose images lie 9.9 Å apart. There, at one mean-value k-point, away from Γ, VASP relaxed ten defect structures with PBEsol, and then, with r²SCAN, the best at each charge that the defect held. A relaxation stops, often at its first step in the second functional, once it is predicted to gain under 4 meV more in the first or 8 meV in the second, and that gain is counted. One that runs out of steps may have up to 50 meV left. The size correction (after Kumagai and Oba) uses a static permittivity of 9.6 to 15.2 by axis. Of two sites it is on the one that is lowest at a charge of −1, by 0.17 eV in PBEsol. Its other charges were started only there, and on another site its levels may differ.", "Aligned by the mean electrostatic potential, HSE06's valence-band top lies 0.58 eV below r²SCAN's, and its conduction-band bottom 0.20 eV above r²SCAN's, whose gap is 0.49 eV with the supercell's settings. Unless it is said below, a deep level stays put while those edges move, so its depth changes by that edge's shift.", "The level (0/−1) is shallow: no deeper state of its hole was found by a search that began in PBEsol, and a hydrogen-like model with a calculated band mass of 0.61 free-electron masses binds it by roughly 0.06 eV.", "At a charge of −1, its nearest O (at first 2.19 Å away) moves about 0.2 Å outwards, and its 3 nearest Se (at first 2.38 to 2.44 Å away) move about 0.1 Å inwards.", "These energies put the crystal 122 meV per atom above its competing phases of other formulas, so it is taken as level with them, which narrows the chemical potentials' range or fixes them.", "O₂ is taken as no richer than at 1000 K and 1 bar, and all else is at 0 K. With the Fermi level less than 1.18 eV below the conduction-band bottom its energy is below zero, so it would form until it had pushed the Fermi level back. No growth is in equilibrium with so unstable a crystal. Its own atoms' chemical potentials are on average 0.12 eV higher than those that are used, and one element's may be many times that, which would shift the formation energies, but not the levels."], "on_the_method": {"known_error": "This sort of defect wasn't checked systematically, but donors' levels deeper than 0.1 eV were 0.4 eV from measured ones on average, and anion vacancies' 0.6 eV; formation energies were 0.5 eV off for Schottky and Frenkel pairs, nearly all in halides, and a like calculation of neutral oxygen vacancies was 0.8 eV off."}}, "run_times": {"this_property": ["Our DFT code, r²SCAN single point (8 atoms, 60 k-points): 7 s on 4 vCPUs (Intel Xeon 6975P-C).", "Our DFT code, HSE06 single point with band energies (8 atoms, 5×5×5 k-mesh, bands at 2 k-points): 2.2 min on 16 vCPUs (AMD EPYC).", "Our DFT code, r²SCAN single point with band energies (8 atoms, 128 k-points, bands at 4 k-points): 18 s on 4 vCPUs (Intel Xeon 6975P-C).", "Our DFT code, r²SCAN DFPT Γ-point phonons, permittivity and Born charges with their ground state (8 atoms, 252 k-points, further k-points of its own for the field's response): 2.5 min on 16 vCPUs (AMD EPYC).", "pydefect, finite-size charge corrections, 9 runs: 2 to 3 s each on 4 vCPUs, summing to 22 s.", "Its runs, timed or not, include those on the perfect crystal, and any on an element, but not those behind its hull of competing phases."]}}